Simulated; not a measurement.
{"step": "Mo((CH3)3CN)(N(CH3)2)2* → Mo((CH3)3CN)(N(CH3)2)* + N(CH3)2*", "face": "tetragonal MoSi₂(112)", "about": "Part of a network of reactions for the thermal atomic layer deposition of MoSi2 on itself. The slab was cut from the crystal at rev-vdW-DF2's lattice (a = 3.215, c = 7.867 Å), and is 8.3 Å thick, with its lowest 57% of atoms held and Si outermost. In rev-vdW-DF2 it had the lowest surface energy of 19 endings of 9 low-index faces that aren't polar, each in its smallest cell, at chemical potentials midway between those of the film's equilibria with its two neighbouring solids. In rev-vdW-DF2's tests of this slab with Cl, CO and an adatom, a finer k-mesh than the energies' moved an energy of adsorption by up to 0.02 eV (1.8%), a wider cell (where the site was the same) by 0.03 eV (2.3%), and more held layers by 0.09 eV (7.4%), where the percentages are of those energies' mean size. Its outer atoms shift off their symmetric places, in patterns that lie within 0.02 eV a cell of one another. The film is taken to be this form of the crystal, though it may grow in another, or be amorphous.", "method": "Plane-wave PAW DFT in our DFT code. rev-vdW-DF2 made the structures and vibrations, from starts that learned potentials proposed, and r²SCAN+rVV10, optB88-vdW and RPBE are single points on those structures. optB88-vdW is close kin to rev-vdW-DF2, so their agreement shows little, and RPBE has no dispersion, so it binds large fragments too weakly. A star marks what is adsorbed. Each fragment is alone in its cell on a clean face, where a film that grows is crowded and rough. Energies are electronic, with no zero-point energy unless they say so. The slab is Mo32Si80, with its lowest 64 atoms held, in a cell of 1.65 nm² by 27.5 Å, with a dipole correction. Its k-mesh is 2×2 shifted for structures and 2×2 shifted for energies, which are extrapolated from a Gaussian smearing of 0.2 eV. Each energy had a search for lower electronic states. rev-vdW-DF2's also tested for a magnet, and the other methods have spin only where it found one. Wavenumbers are with the slab held still, so by the reduced mass the stretch of a bond to one of its atoms is too low, by up to about half where that atom is much the lighter. Reactants and products are each at their lowest found, and apart, from runs that aren't among those timed here. Atoms count as bonded within 1.22 times the sum of their covalent radii plus 0.1 Å, and hollows of different stacking aren't told apart.", "search": "The learned potential PET-MAD began 18 scans and 40 guesses with the bonds half made, and refined the lowest, which it also tried at 24 other places. Another learned potential climbed from 32 copies of the lowest tops. DFT tried 3 of the lowest paths, and a lower one may exist. Moves between sites and conformers are taken to be faster than the step. One calculator jumped between all these structures, which is the likely cause of any warning on its trajectory's energy.", "known_errors": ["Against 15 barriers of small molecules on Ru, Rh, Ir and NiAl, derived from measurements (three are those of functionals that match molecular beams, one of them RPBE), the mean absolute error was 0.41 eV (46% of the mean size) in rev-vdW-DF2, 0.50 (55%) in r²SCAN+rVV10, 0.35 (39%) in optB88-vdW and 0.16 (18%) in RPBE. On average rev-vdW-DF2 put the 7 from the gas 0.56 eV (77%) too low, the 5 splittings on the surface 0.29 eV (31%) too low and the 3 recombinations 0.28 eV (22%) too high. In rev-vdW-DF2, 29 differences between them of over 0.2 eV (0.87 on average) were 58% off, and 86% had the right sign. So rev-vdW-DF2 missed our pass mark (0.2 eV and 25%, with differences under 50% off and 85% right in sign). RPBE met it. Trends between faces are barely tested. No measured case had a halogen, a precursor or a large ligand, or was on Mo or a silicide.", "In all 26 whole reactions that were checked against tabulated enthalpies (of metal halides, carbonyls and RuO₄), all four methods put the way from the gaseous precursor to the film too far uphill, by a mean 1.6 to 1.9 eV a molecule (47% to 57% of the mean size). Their spread doesn't show this error, and how it's shared among the steps is unknown.", "A random 162 steps were searched again on PET-MAD alone, about three times as hard and from another seed. In rev-vdW-DF2 its top was over 0.1 eV lower (about 14% of a typical barrier) in 24, and that much higher in 11. Only 10 of the lower ones were converged saddles that lead to the products, and those were at most 0.5 eV lower.", "As a test of the program alone, VASP made r²SCAN+rVV10 single points on the same structures for 1099 steps of smaller fragments without spin. Its barriers differed from our DFT code's by a mean 0.004 eV (0.6% of their mean size), and by at most 0.03."], "outcome": "The top is a saddle that was converged on DFT's forces, with a negative curvature along its mode. DFT relaxations from its two sides gave the structures before and after it. Those could stop at 0.05 eV/Å, so either may be a shelf and no true minimum.", "top_above_the_reactants_eV": {"rev-vdW-DF2": 0.23, "r²SCAN+rVV10": 0.29, "optB88-vdW": 0.21, "RPBE": 0.12, "range": "0.17 eV, 80% of their mean size (0.08 eV without RPBE)"}, "reaction_energy_eV": {"rev-vdW-DF2": -0.64, "r²SCAN+rVV10": -0.76, "optB88-vdW": -0.62, "RPBE": -0.87, "range": "0.25 eV, 35% of their mean size (0.14 eV without RPBE)", "signs": "agree"}, "rates": {"about": "By transition-state theory, at kT/h over the highest in free energy of the top and the two sides, with no tunnelling, diffusion or count of equivalent paths. Where two fragments meet, a constant is per site, and is to be multiplied by both coverages. The adsorbate's atoms vibrate harmonically on a rigid slab, with imaginary modes and those under 50 cm⁻¹ raised to that, which understates the entropy of what is loosely bound.", "°C": [200, 300, 400], "forward": {"rev-vdW-DF2_zero_point_change_to_the_top_eV": -0.05, "rev-vdW-DF2_prefactor_over_the_top_at_300_°C_per_s": "1.5e+13", "log10_rate_constant_per_s": {"rev-vdW-DF2": [11.3, 11.7, 11.9], "r²SCAN+rVV10": [10.6, 11.1, 11.5], "optB88-vdW": [11.4, 11.8, 12.0], "RPBE": [12.4, 12.6, 12.7], "range": [1.8, 1.5, 1.2], "range_without_RPBE": [0.8, 0.7, 0.5]}}, "backward": {"rev-vdW-DF2_zero_point_change_to_the_top_eV": 0.01, "rev-vdW-DF2_prefactor_over_the_top_at_300_°C_per_s": "5.9e+11", "log10_rate_constant_per_s": {"rev-vdW-DF2": [2.4, 4.1, 5.2], "r²SCAN+rVV10": [0.5, 2.5, 3.8], "optB88-vdW": [2.8, 4.3, 5.4], "RPBE": [1.1, 3.0, 4.3], "range": [2.3, 1.8, 1.6], "range_without_RPBE": [2.3, 1.8, 1.6]}}}, "in_rev-vdW-DF2": {"apart": {"Mo((CH3)3CN)(N(CH3)2)2*": "Mo to 2 Mo and 5 Si; N to 1 Si (×2)", "Mo((CH3)3CN)(N(CH3)2)*": "Mo to 2 Mo and 5 Si; N to 1 Si (×2)", "N(CH3)2*": "N to 1 Si"}, "along_the_path": {"before": {"eV_against_the_top_on_the_structures_mesh": -0.2, "parting_Mo1–N29_Å": 2.35, "bonded": "Mo to 2 Mo and 5 Si; N to 1 Si (×2)"}, "top": {"eV_against_the_top_on_the_structures_mesh": 0.0, "parting_Mo1–N29_Å": 3.03, "bonded": "Mo to 2 Mo and 5 Si; N to 1 Si (×2)"}, "after": {"eV_against_the_top_on_the_structures_mesh": -0.03, "parting_Mo1–N29_Å": 3.41, "bonded": "Mo to 2 Mo and 5 Si; N to 1 Si (×2)"}}, "at_the_top": {"bonds_to_the_slab_Å": {"Mo1–Si(s)": [2.46, 2.71, 2.73, 2.81, 2.84], "Mo1–Mo(s)": [3.17, 3.3], "N20–Si(s)": [1.83], "N29–Si(s)": [1.77]}, "own_bonds_Å": {"C2–C6": 1.54, "C6–C7": 1.54, "C6–C11": 1.54, "Mo1–N15": 1.77, "C6–N15": 1.44, "Mo1–N20": 2.31, "C16–N20": 1.48, "N20–C21": 1.48, "C25–N29": 1.45, "N29–C30": 1.45}, "bader_charge_e": -0.89, "bader_charges_e": {"Mo1": 1.03, "C2": 0.02, "C6": 0.39, "C7": 0.03, "C11": 0.02, "N15": -1.0, "C16": 0.3, "N20": -1.35, "C21": 0.3, "C25": 0.34, "N29": -1.37, "C30": 0.34}, "work_function_eV": {"clean": 4.59, "with_it": 3.69}, "d_band_centre_of_the_bonded_atoms_when_clean_eV": -0.28, "largest_move_of_a_slab_atom_Å": 0.22, "wavenumbers_cm-1": "22i 54 58 59 93 101 110 123 128 136 152 168 189 203 208 215 240 248 260 270 272 278 282 289 299 303 314 353 362 434 494 511 522 541 551 784 891 894 895 928 931 1003 1006 1008 1039 1066 1072 1097 1108 1108 1129 1151 1179 1182 1189 1206 1232 1332 1335 1365 1377 1382 1400 1402 1406 1413 1418 1421 1424 1427 1428 1430 1436 1437 1442 1447 1450 1457 2857 2860 2902 2907 2923 2924 2930 2937 2941 2969 2986 2991 2997 3004 3007 3013 3014 3020 3026 3027 3048", "structure_Å": "Mo1 0.00 0.00 0.96; C2 -1.46 -2.56 3.58; H3 -1.93 -2.97 2.67; H4 -1.98 -2.97 4.46; H5 -0.41 -2.89 3.60; C6 -1.55 -1.02 3.58; C7 -0.91 -0.44 4.86; H8 -1.45 -0.80 5.75; H9 -0.95 0.65 4.84; H10 0.14 -0.75 4.94; C11 -3.04 -0.62 3.51; H12 -3.57 -1.03 4.38; H13 -3.15 0.47 3.51; H14 -3.51 -1.03 2.60; N15 -0.85 -0.51 2.43; C16 2.71 0.52 2.60; H17 3.71 0.21 2.93; H18 2.80 1.44 2.01; H19 2.08 0.72 3.48; N20 2.08 -0.55 1.78; C21 2.11 -1.81 2.55; H22 1.61 -2.60 1.98; H23 3.15 -2.11 2.75; H24 1.58 -1.67 3.51; C25 0.29 3.54 2.63; H26 0.06 4.63 2.64; H27 1.26 3.43 2.13; H28 0.38 3.20 3.68; N29 -0.73 2.77 1.95; C30 -2.02 2.84 2.62; H31 -2.42 3.87 2.62; H32 -2.75 2.19 2.10; H33 -1.93 2.51 3.67; Si(s) 0.07 0.21 -1.77; Mo(s) 0.85 -2.21 -1.15; Mo(s) -2.34 1.01 -1.13; Si(s) 1.65 1.77 -0.47; Si(s) -1.49 -1.42 -0.39; Si(s) 2.58 -0.77 0.04; Si(s) -0.72 2.50 0.20"}}, "notes": ["Whatever has over nine atoms other than H is in a wider cell than the rest. Each energy is taken against its own cell's clean slab."], "run_times": ["a search for a fragment's poses with the learned potential PET-MAD (145 atoms): 1,657 s on 16 vCPUs (AMD EPYC).", "a search for a step's saddles with the learned potential PET-MAD (145 atoms): 1,365 s on 16 vCPUs (AMD EPYC).", "rev-vdW-DF2 search for a saddle and its ends in our DFT code, with the learned potential PET-MAD choosing the steps, 2 runs (145 atoms): 956 to 1,375 s each on 16 vCPUs (AMD EPYC).", "rev-vdW-DF2 relaxation of a slab in our DFT code (112 atoms): 64 s on 16 vCPUs (AMD EPYC).", "rev-vdW-DF2 single point on a slab in our DFT code, with a search for lower electronic states, 3 runs (112 to 145 atoms): 41 to 309 s each on 16 vCPUs (AMD EPYC).", "r²SCAN+rVV10 single point on a slab in our DFT code, with a search for lower electronic states, 2 runs (112 to 145 atoms): 115 to 120 s each on 16 vCPUs (AMD EPYC).", "optB88-vdW single point on a slab in our DFT code, with a search for lower electronic states, 2 runs (112 to 145 atoms): 40 to 54 s each on 16 vCPUs (AMD EPYC).", "RPBE single point on a slab in our DFT code, with a search for lower electronic states, 2 runs (112 to 145 atoms): 29 to 36 s each on 16 vCPUs (AMD EPYC).", "searches for saddles and their ends with a learned potential, and not DFT (145 atoms): 37 s on one shared H100.", "rev-vdW-DF2 force constants of an adsorbate by finite differences in our DFT code, 6 runs (145 atoms): 653 to 1,934 s each on 16 vCPUs (AMD EPYC, Intel Xeon)."]}